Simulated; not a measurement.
{"formula": "MnH2Br4", "space_group": "P-1", "property": "effective masses", "method": {"name": "r²SCAN+U+rVV10 without spin–orbit coupling or phonons, as the bare bands' conductivity masses, averaged over each edge's carriers at 300 K", "program": "The DFT code and BoltzTraP2 26.3.1", "known_error": "We have no test on magnets, whose masses depend strongly on the functional and the U."}, "notes": ["A carrier's mass is the harmonic mean over directions.", "The distance to the next band is the least at one k-point, among the states within 0.1 eV of the edge.", "The moments are held in their order, which a real crystal may have lost at 300 K. Another order, even of nearly the same energy, can halve or double a heavy mass.", "Values are capped at 50 mₑ. A heavier mass is only rough, and the interpolation's noise can make it far too light.", "These masses can depend strongly on the U, and with the same U two codes differed by a quarter in one of our tests. Real carriers in such a crystal may hop as small polarons, which are left out.", "The remaining notes are on the crystal's structure and ground state.", "In our tests on five chlorides and bromides, the gap in r²SCAN with a U was up to 1.5 eV too narrow.", "r²SCAN+U+rVV10 can choose the wrong magnetic order, or give one to a crystal that really has none."], "caution": "The crystal's structure or ground state is in some doubt; see the notes after the results.", "values": {"electron_mass_mₑ": 2.1, "electron_masses_by_direction_mₑ": {"along a": 0.7, "at 4° from the normal to the ac plane": "over 50", "at 4° from c": "over 50"}, "electron_density_of_states_mass_mₑ": 5.8, "effective_density_of_conduction_states_at_300_K_per_cm3": 3.5e+20, "distance_to_the_next_conduction_band_of_its_spin_eV": 0.28, "hole_mass_mₑ": 1.4, "hole_masses_by_direction_mₑ": {"along a": 0.48, "at 3° from [01−1]": 20, "at 6° from [011]": "over 50"}, "hole_density_of_states_mass_mₑ": 4.1, "effective_density_of_valence_states_at_300_K_per_cm3": 2.1e+20, "distance_to_the_next_valence_band_of_its_spin_eV": 0.6}, "structure": {"cell": {"a": 3.855, "b": 6.179, "c": 6.91, "alpha": 87.5, "beta": 89.78, "gamma": 94.03}, "sites": [["Mn", "1a", 0, 0, 0], ["H", "2i", 0.2134, 0.4416, 0.2512], ["Br", "2i", -0.0014, 0.2524, 0.3292], ["Br", "2i", 0.5265, 0.2376, 0.8346]], "relaxed_in": "r²SCAN+U+rVV10 (U = 1.7 eV on Mn)", "starting_structure": "a calculated one from the Alexandria database"}, "ground_state": {"method": "r²SCAN+U+rVV10", "program": "dft", "energy_above_hull_meV_per_atom": 29, "magnetic_order": "antiferromagnetic"}, "notes_on_the_results": {"notes": ["Electrons: 0.70 mₑ along a, 150 at 4° from the normal to the ac plane and 1300 at 4° from c, with a harmonic mean of 2.08. Their density-of-states mass, with all bands and valleys, is 5.84 mₑ. At the edge's own wavevector, the next band of its spin lies 0.52 eV higher. Among the states within 0.1 eV of the edge, that vertical distance falls to about 0.28 eV.", "Holes: 0.48 mₑ along a, 19.8 at 3° from [01−1] and 700 at 6° from [011], with a harmonic mean of 1.41. Their density-of-states mass, with all bands and valleys, is 4.06 mₑ. At the edge's own wavevector, the next band of its spin lies 0.70 eV lower. Among the states within 0.1 eV of the edge, that vertical distance falls to about 0.60 eV.", "The magnetic cell is twice as large as the crystal's primitive cell. That folds the bands, so the next band can be the same one, brought from another wavevector.", "The remaining notes are on the crystal's structure and ground state.", "The crystal's relaxation moved far from the starting structure."]}, "run_times": {"this_property": ["r²SCAN+U+rVV10 single point with band energies, 5 runs (14 atoms, 126 k-points, spin-polarised): from 28 s (bands at 90 k-points) to 71 s (bands at 262 k-points) on 16 vCPUs (Intel Xeon), summing to 4.2 min.", "BoltzTraP2, band interpolation and Boltzmann transport (14 atoms, 6 bands, 610 irreducible k-points): 6 s on 4 vCPUs (AMD EPYC).", "Together these used 68 vCPU-minutes."]}}